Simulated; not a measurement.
{"formula": "LaMgPd2", "space_group": "Pmmn", "property": "electric field gradients and quadrupole couplings", "method": {"name": "r²SCAN", "program": "our DFT code", "known_error": "In our tests on 74 crystals, 83 quadrupole couplings of various elements lay typically 10% from the measured ones, and within 25% four times in five, though small ones can be far off."}, "notes": ["The gradients are for atoms at rest. Vzz is the tensor's principal value of largest size. A coupling is the size of eQVzz/h, for the isotope's tabulated quadrupole moment Q (Stone, IAEA, INDC(NDS)-0833, 2021).", "The gradient at Pd is what is left of large parts that cancel. In our repeats of gradients over 0.3 × 10²¹ V/m² that passed our other checks, our DFT code's and VASP's sizes differed by over a quarter at 3 of 36 sites of Pd and 12 of 55 of Pt."], "caution": "Some of these results are doubtful; see the notes after them.", "structure": {"origin_choice": 2, "cell": {"a": 4.537, "b": 6.956, "c": 5.54}, "sites": [["La", "2a", 0.25, 0.25, 0.1697], ["Mg", "2b", 0.25, 0.75, 0.3414], ["Pd", "4e", 0.25, 0.0426, 0.6649]], "relaxed_in": "r²SCAN", "starting_structure": "a calculated one from the Alexandria database"}, "values": {"sites": {"La": {"Vzz_1e21_V_per_m2": -6.99, "asymmetry": 0.37, "Vzz_axis": "along c", "isotope": "139La", "quadrupole_coupling_size_MHz": 34.8, "highest_NQR_line_MHz": 7.35}, "Mg": {"Vzz_1e21_V_per_m2": 1.78, "asymmetry": 0.43, "isotope": "25Mg", "quadrupole_coupling_size_MHz": 8.58, "highest_NQR_line_MHz": 2.49}, "Pd": {"Vzz_1e21_V_per_m2": 6.34, "asymmetry": 0.3, "isotope": "105Pd", "quadrupole_coupling_size_MHz": 101, "highest_NQR_line_MHz": 29.8}}}, "ground_state": {"method": "r²SCAN", "program": "our DFT code", "energy_above_hull_meV_per_atom": 39, "magnetic_order": "none"}, "notes_on_the_results": {"notes": ["At Mg and Pd, a coarser mesh of k-points may change the gradient by up to a quarter, or by 0.04 × 10²¹ V/m² where it is small.", "The remaining notes are on the crystal's structure and ground state.", "Another structure of this formula, one from Alexandria in space group R-3m, lies 16 meV per atom below the crystal."]}, "run_times": {"this_property": ["Our DFT code, r²SCAN single point with electric field gradients, 2 runs (8 atoms): 11 s (1,078 k-points) and 16 s (2,268 k-points) on 16 vCPUs (Intel Xeon)."]}}